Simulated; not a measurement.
{"formula": "TaAlB4", "space_group": "Immm", "property": "relaxed structure and formation energy", "method": {"name": "r²SCAN", "program": "dft", "known_error": "On alloys and other crystals with few anions or none in our tests, it missed measured formation enthalpies by 0.05 eV per atom and volumes by 1.5% on average. Its competing phases and elements may have used any of our builds. Put on one zero, their energies agreed within 0.13 meV per atom in nine of ten, but about one magnetic run in fifty ended in another state."}, "notes": ["A learned potential took the relaxation's first steps, and DFT finished it. No distortion of lower symmetry was looked for, except any that an order of spins or orbitals brings, so the crystal may be unstable against one.", "The values with spin–orbit coupling rest on a further run, with no atom moved. All the others leave it out.", "The hull is built from a list of measured and predicted phases of these elements, in the same method. Most of those were relaxed by a learned potential and then loosely by DFT, which in a few left the potential's cell as it was.", "In our tests the cohesive energies of 22 transition metals missed by 0.4 eV per atom on average, and a compound carries its elements' errors in proportion.", "The states at the Fermi level are averaged over about 0.1 eV.", "The formation energy is relative to bcc Ta, fcc Al and α-rhombohedral B."], "caution": "Some of these results are doubtful; see the notes after them.", "structure": {"cell": {"a": 2.988, "b": 5.181, "c": 6.859}, "sites": [["Ta", "2a", 0, 0, 0], ["Al", "2c", 0.5, 0.5, 0], ["B", "8l", 0, 0.3351, 0.2447]], "relaxed_in": "r²SCAN", "before_relaxation": {"source": "a calculated one from the Alexandria database", "space_group": "Immm", "cell": {"a": 3.002, "b": 5.197, "c": 6.899}, "sites": [["Ta", "2a", 0, 0, 0], ["Al", "2c", 0.5, 0.5, 0], ["B", "8l", 0, 0.3351, 0.245]]}}, "values": {"formation_energy_eV_per_atom": -0.37, "energy_above_hull_meV_per_atom": 58, "cohesive_energy_eV_per_atom": 6.42, "band_gap_eV": 0.0, "states_at_fermi_level_per_eV_per_atom": 0.15, "unenhanced_sommerfeld_coefficient_mJ_per_K2_per_mol_of_atoms": 0.36, "density_g_per_cm3": 7.86, "volume_Å3_per_atom": 8.85, "magnetic_order": "none", "formation_energy_with_spin_orbit_eV_per_atom": -0.367, "band_gap_with_spin_orbit_eV": 0.0, "states_at_fermi_level_with_spin_orbit_per_eV_per_atom": 0.15, "dimensions_of_bonding": 3, "is_polar": false, "nearest_neighbours_Å": {"B–B": 1.71, "Al–B": 2.4, "Ta–B": 2.41}, "neighbours": {"Ta": "12 B (4 at 2.41 and 8 at 2.45 Å), 2 Ta at 2.99 Å and 4 Al at 2.99 Å", "Al": "12 B (8 at 2.40 and 4 at 2.47 Å), 2 Al at 2.99 Å and 4 Ta at 2.99 Å", "B": "3 B (1 at 1.71 and 2 at 1.74 Å), 3 Al (2 at 2.40 and 1 at 2.47 Å) and 3 Ta (1 at 2.41 and 2 at 2.45 Å)"}, "lowest_mixture_of_other_formulas": [{"formula": "Ta5B12", "space_group": "R-3m", "share_of_atoms": 0.567, "formation_energy_eV_per_atom": -0.711, "structure_is_from": "our own calculations"}, {"formula": "Al23B50", "space_group": "P-1", "share_of_atoms": 0.389, "formation_energy_eV_per_atom": -0.065, "structure_is_from": "the Materials Project"}, {"formula": "Al", "share_of_atoms": 0.044}], "energy_above_that_mixture_meV_per_atom": 58}, "notes_on_the_results": {"notes": ["Another structure of this formula, one from OQMD in space group P6/mmm, lies 12 meV per atom below the crystal. That structure has a formation energy of −0.382 eV per atom and 8.8 Å³ per atom, and is listed with 6 atoms in its primitive cell. On its own mesh of k-points, that structure's gap is zero in r²SCAN.", "No moments survive from a start with parallel spins.", "Its electrons could fill whole bands, but these overlap the next by at least 1.22 eV."]}, "run_times": {"relaxation_and_ground_state": ["The learned potential PET-MAD, first guess at the structure, which DFT may not use (6 atoms): 11 s on 4 vCPUs (AMD EPYC).", "r²SCAN single point, 4 runs (6 atoms): from 6 s (192 k-points, spin-polarised) to 12 s (1,728 k-points) on 4 vCPUs (AMD EPYC), summing to 31 s.", "r²SCAN relaxation (6 atoms, 720 k-points, 7 steps): 13 s on 4 vCPUs (AMD EPYC).", "r²SCAN relaxation (6 atoms, 1,728 k-points, 6 steps): 9 s on 16 vCPUs (AMD EPYC).", "r²SCAN single point with band energies (6 atoms, 864 k-points, bands at 645 k-points): 6 s on 16 vCPUs (AMD EPYC).", "r²SCAN single point with density of states (6 atoms, 360 k-points, 2,880-point k-mesh for the density of states): 8 s on 4 vCPUs (AMD EPYC).", "r²SCAN+SOC single point with density of states (6 atoms, 360 k-points, 2,880-point k-mesh for the density of states): 10 s on 16 vCPUs (AMD EPYC).", "Together these used 11 vCPU-minutes."]}}